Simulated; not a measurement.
{"formula": "Pd3Cu2Au3", "space_group": "Pmmm", "property": "relaxed structure and formation energy", "method": {"name": "r²SCAN", "program": "dft", "known_error": "On alloys and other crystals with few anions or none in our tests, it missed measured formation enthalpies by 0.05 eV per atom and volumes by 1.5% on average. Its competing phases and elements may have used any of our builds. Put on one zero, their energies agreed within 0.13 meV per atom in nine of ten, but about one magnetic run in fifty ended in another state."}, "notes": ["A learned potential took the relaxation's first steps, and DFT finished it. No distortion of lower symmetry was looked for, except any that an order of spins or orbitals brings, so the crystal may be unstable against one.", "The values with spin–orbit coupling rest on a further run, with no atom moved. All the others leave it out.", "The hull is built from a list of measured and predicted phases of these elements, in the same method. Most of those were relaxed by a learned potential and then loosely by DFT, which in a few left the potential's cell as it was.", "In our tests the cohesive energies of 22 transition metals missed by 0.4 eV per atom on average, and a compound carries its elements' errors in proportion.", "The states at the Fermi level are averaged over about 0.1 eV.", "A label such as Pd1 counts that element's sites, in the structure's order.", "The formation energy is relative to fcc Pd (ferromagnetic in r²SCAN, unlike the real metal; the moments lower that metal by about 10 meV per Pd atom), fcc Cu and fcc Au."], "values": {"formation_energy_eV_per_atom": -0.102, "energy_above_hull_meV_per_atom": 35, "cohesive_energy_eV_per_atom": 3.9, "band_gap_eV": 0.0, "states_at_fermi_level_per_eV_per_atom": 0.36, "unenhanced_sommerfeld_coefficient_mJ_per_K2_per_mol_of_atoms": 0.85, "density_g_per_cm3": 14.24, "volume_Å3_per_atom": 15.12, "magnetic_order": "none", "formation_energy_with_spin_orbit_eV_per_atom": -0.112, "band_gap_with_spin_orbit_eV": 0.0, "states_at_fermi_level_with_spin_orbit_per_eV_per_atom": 0.37, "dimensions_of_bonding": 3, "is_polar": false, "nearest_neighbours_Å": {"Pd–Cu": 2.74, "Pd–Au": 2.75}, "neighbours": {"Pd1": "4 Cu at 2.75 Å, 4 Au at 2.75 Å and 4 Pd at 2.78 Å [cuboctahedron]", "Pd2": "8 Au (4 at 2.78 and 4 at 2.79 Å) and 4 Cu at 2.81 Å [cuboctahedron]", "Pd3": "4 Cu at 2.74 Å, 4 Au at 2.76 Å and 4 Pd at 2.78 Å [cuboctahedron]", "Cu": "6 Pd (2 at 2.74, 2 at 2.75 and 2 at 2.81 Å) and 6 Au (4 at 2.78 and 2 at 2.80 Å) [cuboctahedron]", "Au1": "4 Pd at 2.78 Å, 4 Au at 2.80 Å and 4 Cu at 2.80 Å [cuboctahedron]", "Au2": "6 Pd (2 at 2.75, 2 at 2.76 and 2 at 2.79 Å), 4 Cu at 2.78 Å and 2 Au at 2.80 Å [cuboctahedron]"}, "shortest_distances_of_other_pairs_Å": {"Cu–Cu": 3.83}, "lowest_mixture_of_other_formulas": [{"formula": "PdAu", "space_group": "I4_1/amd", "share_of_atoms": 0.5, "formation_energy_eV_per_atom": -0.111, "structure_is_from": "our own calculations"}, {"formula": "PdCu2Au", "space_group": "I4/mmm", "share_of_atoms": 0.5, "formation_energy_eV_per_atom": -0.14, "structure_is_from": "OQMD"}], "energy_above_that_mixture_meV_per_atom": 23}, "structure": {"cell": {"a": 3.922, "b": 3.941, "c": 7.827}, "sites": [["Pd", "1a", 0, 0, 0], ["Pd", "1c", 0, 0, 0.5], ["Pd", "1f", 0.5, 0.5, 0], ["Cu", "2r", 0, 0.5, 0.2446], ["Au", "1h", 0.5, 0.5, 0.5], ["Au", "2s", 0.5, 0, 0.2463]], "relaxed_in": "r²SCAN", "before_relaxation": {"source": "a calculated one from the Alexandria database", "space_group": "Pmmm", "cell": {"a": 3.926, "b": 3.987, "c": 8.022}, "sites": [["Pd", "1a", 0, 0, 0], ["Pd", "1c", 0, 0, 0.5], ["Pd", "1f", 0.5, 0.5, 0], ["Cu", "2r", 0, 0.5, 0.2442], ["Au", "1h", 0.5, 0.5, 0.5], ["Au", "2s", 0.5, 0, 0.2467]]}}, "notes_on_the_results": {"notes": ["The crystal lies 35 meV per atom above another structure of this formula, one from OQMD in space group Immm. That structure has a formation energy of −0.138 eV per atom and 15.0 Å³ per atom, and is listed with 8 atoms in its primitive cell. On its own mesh of k-points, that structure's gap is zero in r²SCAN.", "No lower state came from starting with parallel or opposed spins."]}, "run_times": {"relaxation_and_ground_state": ["The learned potential PET-MAD, first guess at the structure, which DFT may not use (8 atoms): 13 s on 4 vCPUs (AMD EPYC).", "r²SCAN single point, 9 runs (8 atoms): from 13 s (64 k-points, spin-polarised) to 40 s (294 k-points, spin-polarised, light settings) on 4 vCPUs (Intel Xeon), summing to 3.9 min.", "r²SCAN single point, 4 runs (16 atoms, spin-polarised, light settings): from 24 s to 41 s (both of those: 160 k-points) on 16 vCPUs (Intel Xeon), summing to 2.3 min.", "r²SCAN relaxation, 2 runs (8 atoms): 12 s (294 k-points, 5 steps) and 22 s (800 k-points, 6 steps) on 16 vCPUs (Intel Xeon).", "r²SCAN single point with band energies (8 atoms, 392 k-points, bands at 324 k-points): 16 s on 16 vCPUs (Intel Xeon).", "r²SCAN single point with density of states (8 atoms, 144 k-points, 1,152-point k-mesh for the density of states): 29 s on 4 vCPUs (Intel Xeon).", "r²SCAN+SOC single point with density of states (8 atoms, 144 k-points, 1,152-point k-mesh for the density of states): 41 s on 16 vCPUs (Intel Xeon).", "Together these used 80 vCPU-minutes."]}}